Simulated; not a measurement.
{"formula": "Ag2PdSn", "space_group": "F-43m", "property": "relaxed structure and formation energy", "method": {"name": "r²SCAN", "program": "dft", "known_error": "On alloys and other crystals with few anions or none in our tests, it missed measured formation enthalpies by 0.05 eV per atom and volumes by 1.5% on average. Its competing phases and elements may have used any of our builds. Put on one zero, their energies agreed within 0.13 meV per atom in nine of ten, but about one magnetic run in fifty ended in another state."}, "notes": ["A learned potential took the relaxation's first steps, and DFT finished it. No distortion of lower symmetry was looked for, except any that an order of spins or orbitals brings, so the crystal may be unstable against one.", "The values with spin–orbit coupling rest on a further run, with no atom moved. All the others leave it out.", "The hull is built from a list of measured and predicted phases of these elements, in the same method. Most of those were relaxed by a learned potential and then loosely by DFT, which in a few left the potential's cell as it was.", "In our tests the cohesive energies of 22 transition metals missed by 0.4 eV per atom on average, and a compound carries its elements' errors in proportion.", "The states at the Fermi level are averaged over about 0.1 eV.", "A label such as Ag1 counts that element's sites, in the structure's order.", "The formation energy is relative to fcc Ag, fcc Pd (ferromagnetic in r²SCAN, unlike the real metal; the moments lower that metal by about 10 meV per Pd atom) and grey Sn.", "Our list of phases has no other structure of this formula, so none was compared.", "r²SCAN puts grey tin, the reference for Sn, about 0.1 eV per atom too far below white tin, the metal (against the real difference in Mehl et al., arXiv:2010.07168). So a metal's formation energy can be about 0.1 eV too high for each Sn atom, as our fit to measured intermetallics also finds, with a wide scatter. That changes its energy above the hull only where elemental Sn is a competing phase."], "values": {"formation_energy_eV_per_atom": -0.153, "energy_above_hull_meV_per_atom": 99, "cohesive_energy_eV_per_atom": 3.43, "band_gap_eV": 0.0, "states_at_fermi_level_per_eV_per_atom": 0.31, "unenhanced_sommerfeld_coefficient_mJ_per_K2_per_mol_of_atoms": 0.74, "density_g_per_cm3": 10.35, "volume_Å3_per_atom": 17.68, "magnetic_order": "none", "formation_energy_with_spin_orbit_eV_per_atom": -0.149, "band_gap_with_spin_orbit_eV": 0.0, "states_at_fermi_level_with_spin_orbit_per_eV_per_atom": 0.32, "dimensions_of_bonding": 3, "is_polar": false, "nearest_neighbours_Å": {"Ag–Ag": 2.84, "Ag–Pd": 2.84, "Pd–Sn": 2.84}, "neighbours": {"Ag1": "4 Ag at 2.84 Å, 4 Sn at 2.84 Å and 6 Pd at 3.28 Å", "Ag2": "4 Pd at 2.84 Å, 4 Ag at 2.84 Å and 6 Sn at 3.28 Å", "Pd": "10 Ag (4 at 2.84 and 6 at 3.28 Å) and 4 Sn at 2.84 Å", "Sn": "4 Pd at 2.84 Å and 10 Ag (4 at 2.84 and 6 at 3.28 Å)"}, "lowest_mixture_of_other_formulas": [{"formula": "PdSn", "space_group": "Pnma", "share_of_atoms": 0.5, "formation_energy_eV_per_atom": -0.503, "structure_is_from": "the Materials Project"}, {"formula": "Ag", "share_of_atoms": 0.5}], "energy_above_that_mixture_meV_per_atom": 99}, "structure": {"cell": {"a": 6.565}, "sites": [["Ag", "4a", 0, 0, 0], ["Ag", "4c", 0.25, 0.25, 0.25], ["Pd", "4b", 0.5, 0.5, 0.5], ["Sn", "4d", 0.75, 0.75, 0.75]], "relaxed_in": "r²SCAN", "before_relaxation": {"source": "a calculated one from the Open Quantum Materials Database", "space_group": "F-43m", "cell": {"a": 6.578}, "sites": [["Ag", "4a", 0, 0, 0], ["Ag", "4c", 0.25, 0.25, 0.25], ["Pd", "4b", 0.5, 0.5, 0.5], ["Sn", "4d", 0.75, 0.75, 0.75]]}}, "notes_on_the_results": {"notes": ["No lower state came from starting with parallel spins."]}, "run_times": {"relaxation_and_ground_state": ["The learned potential PET-MAD, first guess at the structure, which DFT may not use (4 atoms): 12 s on 4 vCPUs (AMD EPYC).", "r²SCAN single point, 4 runs (4 atoms): from 4 s (5×5×5 k-mesh, spin-polarised) to 5 s (432 k-points, spin-polarised, light settings) on 4 vCPUs, summing to 18 s.", "r²SCAN relaxation, 2 runs (4 atoms, 4 steps): 8 s (8×8×8 k-mesh) and 15 s (14×14×14 k-mesh) on 4 vCPUs.", "r²SCAN single point with band energies (4 atoms, 9×9×9 k-mesh, bands at 108 k-points): 9 s on 4 vCPUs (AMD EPYC).", "r²SCAN single point with density of states (4 atoms, 2,000 k-points): 8 s on 4 vCPUs (AMD EPYC).", "r²SCAN+SOC single point with density of states (4 atoms, 2,000 k-points): 10 s on 16 vCPUs (AMD EPYC).", "Together these used 7.3 vCPU-minutes."]}}